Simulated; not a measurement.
{"formula": "BeAl6O10", "space_group": "P2_1/c", "property": "relaxed structure and ground state", "method": {"name": "optB86b-vdW", "program": "VASP 6.6.1", "in_general": "The crystal is relaxed with density functional theory in VASP, a plane-wave PAW code, using optB86b-vdW, a nonlocal van der Waals functional, with spin. DFT starts from a learned potential's guess (PET-MAD or PET-OMat) where that lies near the starting structure, and from the starting structure too where the guess goes far. A few collinear magnetic orders are tried wherever a moment survives, and the relaxation keeps the starting symmetry unless such an order lowers it. All this is at 0 K, for perfectly ordered crystals, without zero-point energy, spin–orbit coupling or a Hubbard U. VASP gives the energies, forces and stresses, and our own optimiser moves the atoms and the cell, with the stress corrected for the finite cutoff."}, "structure": {"cell": {"a": 8.974, "b": 13.901, "c": 9.607, "beta": 90.03}, "sites": [["Be", "4e", 0.1555, 0.1444, 0.1256], ["Be", "4e", 0.3445, 0.6453, 0.3725], ["Al", "4e", 0.0581, 0.1492, 0.4591], ["Al", "4e", 0.1229, 0.6405, 0.5449], ["Al", "4e", 0.1295, 0.5411, 0.2799], ["Al", "4e", 0.1303, 0.7483, 0.2941], ["Al", "4e", 0.1402, 0.5421, 0.807], ["Al", "4e", 0.1454, 0.1559, 0.7904], ["Al", "4e", 0.3538, 0.6553, 0.039], ["Al", "4e", 0.3652, 0.0398, 0.03], ["Al", "4e", 0.3658, 0.0426, 0.5583], ["Al", "4e", 0.3698, 0.2483, 0.0453], ["Al", "4e", 0.3765, 0.1404, 0.2948], ["Al", "4e", 0.4436, 0.6488, 0.7057], ["O", "4e", 0.0006, 0.0589, 0.8523], ["O", "4e", 0.0049, 0.7433, 0.6308], ["O", "4e", 0.007, 0.0493, 0.363], ["O", "4e", 0.0088, 0.6555, 0.8684], ["O", "4e", 0.0197, 0.6464, 0.3761], ["O", "4e", 0.2417, 0.6488, 0.7108], ["O", "4e", 0.2456, 0.056, 0.7099], ["O", "4e", 0.2446, 0.15, 0.9706], ["O", "4e", 0.244, 0.2377, 0.2058], ["O", "4e", 0.2488, 0.5558, 0.4471], ["O", "4e", 0.2483, 0.0535, 0.1996], ["O", "4e", 0.254, 0.651, 0.2183], ["O", "4e", 0.2554, 0.7383, 0.4545], ["O", "4e", 0.2585, 0.5521, 0.9609], ["O", "4e", 0.2599, 0.1498, 0.461], ["O", "4e", 0.4801, 0.1483, 0.1278], ["O", "4e", 0.4922, 0.1535, 0.6197], ["O", "4e", 0.4938, 0.5493, 0.6088], ["O", "4e", 0.4951, 0.2432, 0.3827], ["O", "4e", 0.4977, 0.559, 0.1052]], "relaxed_in": "optB86b-vdW", "starting_structure": "a measured one from the Crystallography Open Database", "before_relaxation": {"space_group": "P2_1/c", "cell": {"a": 8.924, "b": 13.812, "c": 9.548, "beta": 90.03}, "sites": [["Be", "4e", 0.1557, 0.1441, 0.1254], ["Be", "4e", 0.3444, 0.645, 0.3722], ["Al", "4e", 0.0586, 0.1494, 0.4588], ["Al", "4e", 0.1229, 0.6407, 0.5451], ["Al", "4e", 0.1289, 0.5412, 0.2797], ["Al", "4e", 0.1301, 0.7484, 0.2944], ["Al", "4e", 0.1405, 0.542, 0.8074], ["Al", "4e", 0.1456, 0.1559, 0.7904], ["Al", "4e", 0.3535, 0.6554, 0.0389], ["Al", "4e", 0.3653, 0.0397, 0.0301], ["Al", "4e", 0.3657, 0.0426, 0.5586], ["Al", "4e", 0.3702, 0.2484, 0.0456], ["Al", "4e", 0.3768, 0.1405, 0.2951], ["Al", "4e", 0.4433, 0.6489, 0.7055], ["O", "4e", 0.0005, 0.059, 0.852], ["O", "4e", 0.0046, 0.7432, 0.6312], ["O", "4e", 0.008, 0.0497, 0.3624], ["O", "4e", 0.0087, 0.6556, 0.8692], ["O", "4e", 0.02, 0.6464, 0.3767], ["O", "4e", 0.2416, 0.6487, 0.7108], ["O", "4e", 0.245, 0.0557, 0.7097], ["O", "4e", 0.2454, 0.1501, 0.9704], ["O", "4e", 0.2447, 0.2379, 0.206], ["O", "4e", 0.2482, 0.5555, 0.4472], ["O", "4e", 0.2492, 0.0535, 0.1999], ["O", "4e", 0.2531, 0.651, 0.2179], ["O", "4e", 0.2548, 0.7387, 0.4546], ["O", "4e", 0.259, 0.552, 0.961], ["O", "4e", 0.2604, 0.1498, 0.461], ["O", "4e", 0.4797, 0.1485, 0.1285], ["O", "4e", 0.4919, 0.1533, 0.6204], ["O", "4e", 0.4936, 0.5497, 0.608], ["O", "4e", 0.4957, 0.2431, 0.3832], ["O", "4e", 0.4972, 0.5592, 0.1052]]}}, "values": {"volume_Å3_per_atom": 8.81, "density_g_per_cm3": 3.67, "formation_energy_eV_per_atom": -3.195, "band_gap_eV": 5.42, "least_direct_gap_eV": 5.42, "magnetic_order": "none"}, "measured": ["The calculation began from the structure of COD 1531069 (Alimpiev et al., Journal of Crystal Growth, 2002)."], "notes_on_the_results": {"notes": ["Relaxed BeAl₆O₁₀: space group P2_1/c, 136 atoms in the primitive cell, 8.81 Å³ per atom, 3.67 g/cm³", "Neighbours: Be1 and Be2 have 4 O at 1.57 to 1.71 Å [BeO₄ tetrahedron, angles 97 to 122°]. Al1 and Al12 have 4 O at 1.73 to 1.82 Å [AlO₄ tetrahedron, angles 106 to 117°]. Al2, Al3, Al4, Al8, Al10 and Al11 have 6 O at 1.83 to 2.05 Å [AlO₆ octahedron, uneven bonds, angles 79 to 104°]. Al5, Al6, Al7 and Al9 have 6 O at 1.82 to 2.06 Å [AlO₆ octahedron, uneven bonds, angles 77 to 105°]. O1, O2, O4, O17, O19 and O20 have 4 Al at 1.76 to 2.06 Å. O3 and O18 have 3 Al at 1.73 to 1.85 Å. O5, O8, O9, O10, O11, O12, O13 and O16 have 1 Be at 1.57 to 1.71 Å and 3 Al at 1.86 to 2.05 Å. O6 and O15 have 4 Al at 1.81 to 2.00 Å. O7 and O14 have 3 Al at 1.82 to 1.88 Å. The shortest Be–Al distance is 2.51 Å and Al–Al 2.72 Å.", "Formation energy: −3.195 eV per atom, from hcp Be (space group P6_3/mmc), fcc Al (space group Fm-3m) and O₂ molecules.", "Magnetism: no moments survive from a start with parallel spins.", "Band gap (optB86b-vdW): 5.42 eV, direct, at Γ."]}, "run_times": {"this_calculation": ["The learned potential PET-MAD, first guess at the structure, which DFT may not use (136 atoms): 37 s on 4 vCPUs (AMD EPYC).", "VASP, optB86b-vdW single point, 2 runs (136 atoms): 17 min (4 k-points, spin-polarised, light settings) and 29 min (24 k-points) on 32 vCPUs (AMD EPYC).", "The learned potential PET-OMat, finite-difference Hessian to precondition DFT's relaxation (136 atoms): 98 s on 4 vCPUs (AMD EPYC).", "VASP, optB86b-vdW relaxation (136 atoms, 4 k-points, 3 steps): 29 min on 32 vCPUs (AMD EPYC).", "VASP, optB86b-vdW single point with band energies (136 atoms, 8 k-points, bands at 49 k-points): 1.7 h on 32 vCPUs (AMD EPYC).", "Together these used 95 vCPU-hours."]}}